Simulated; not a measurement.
{"formula": "RbNaSO4", "space_group": "P31c", "property": "band gap", "method": {"name": "HSE06, without phonons or spin–orbit coupling, but for the values that name the coupling", "program": "dft"}, "structure": {"cell": {"a": 5.479, "c": 9.184}, "sites": [["Rb", "2a", 0, 0, 0], ["Na", "2b", "1/3", "2/3", 0.2035], ["S", "2b", "1/3", "2/3", 0.8014], ["O", "2b", "1/3", "2/3", 0.963], ["O", "6c", 0.1012, 0.3924, 0.7486]], "relaxed_in": "r²SCAN", "starting_structure": "a calculated one, made by putting other elements into a structure from the Materials Project or the Crystallography Open Database and relaxing it with the learned potential PET-OMat"}, "values": {"band_gap_eV": 6.5, "gap_type": "direct", "valence_top_at": "Γ", "conduction_bottom_at": "Γ", "least_direct_gap_eV": 6.5, "band_gap_with_spin_orbit_eV": 6.5}, "ground_state": {"method": "r²SCAN", "program": "dft", "energy_above_hull_meV_per_atom": 24, "band_gap_eV": 5.38, "magnetic_order": "none"}, "notes_on_the_results": {"notes": ["Spin–orbit coupling doesn't change the gap in r²SCAN on this structure, and so is taken not to change HSE06's.", "The remaining notes are on the crystal's structure and ground state.", "Another structure of this formula, one from Alexandria in space group P2_1/m, lies 11 meV per atom below the crystal."], "on_the_method": {"known_error": "In our tests on 19 crystals other than halides to which it gave over 6 eV, HSE06 missed the measured gap, mostly an edge of absorption, by 0.65 eV on average, and was usually too narrow."}}, "run_times": {"this_property": ["HSE06 single point (14 atoms, 32 k-points): 13 s on 16 vCPUs (Intel Xeon).", "r²SCAN+SOC single point with band energies (14 atoms, 48 k-points, with a search for the band edges over many further k-points): 31 s on 16 vCPUs (Intel Xeon).", "Together these used 12 vCPU-minutes.", "Of these, the runs added for a study of the band edges with spin–orbit coupling (methods run: r²SCAN+SOC) used 8.3 vCPU-minutes.", "A calculation may also rest on runs that weren't added for it."]}}